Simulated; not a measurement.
{"formula": "NaZnP", "space_group": "P4/nmm", "property": "point defect", "of": {"defect": "interstitial Na"}, "method": {"name": "HSE06 supercell at one k-point, with the atoms held where r²SCAN left them after a search in PBEsol, and corrected for its size", "program": "VASP 6.6.1, with our DFT code for the band gap and the permittivities, and pydefect 0.10.1 for the correction"}, "notes": ["Charges from +1 to −1 were calculated, in a supercell of 48 atoms whose images lie 10.6 Å apart. There, at one mean-value k-point, away from Γ, VASP relaxed six defect structures with PBEsol, and then, with r²SCAN, the best at each charge that the defect held. A relaxation stops, often at its first step in the second functional, once it is predicted to gain under 4 meV more in the first or 8 meV in the second, and that gain is counted. One that runs out of steps may have up to 50 meV left. The size correction (after Kumagai and Oba) uses a static permittivity of 10.8 to 18.2 by axis.", "Only its likeliest places were calculated, so a lower one may have been missed. Only the nearest neighbours are listed, so longer bonds may be left out.", "A shallow level's depth isn't the hybrid's own, since the model takes its mass and permittivity from the study in r²SCAN.", "The remaining notes are on the crystal's structure and ground state.", "A real form can lie above another if it is made at high pressure or temperature. DFT can also misrank two forms, as r²SCAN puts rutile above anatase, and hcp Co above bcc.", "The gap in r²SCAN is typically 20 to 30% too narrow, by our tests."], "caution": "Some of these results are doubtful; see the notes after them.", "structure": {"origin_choice": 2, "cell": {"a": 4.03, "c": 6.864}, "sites": [["Na", "2c", 0.25, 0.25, 0.3552], ["Zn", "2a", 0.75, 0.25, 0], ["P", "2c", 0.25, 0.25, 0.7886]], "relaxed_in": "r²SCAN", "starting_structure": "a calculated one from the Materials Project"}, "values": {"host_band_gap_eV": 1.77, "stable_charges": [1, 0], "transition_levels": [{"charges": "+1/0", "above_valence_band_eV": 1.75, "below_conduction_band_eV": 0.02, "kind": "shallow donor"}]}, "ground_state": {"method": "r²SCAN", "program": "our DFT code", "energy_above_hull_meV_per_atom": 21, "magnetic_order": "none"}, "notes_on_the_results": {"notes": ["VASP then ran HSE06 on two of the defect's structures and on the perfect cell, with the atoms held. Those are the states that were stable in r²SCAN or might become so, and the hybrid hasn't tested any other charge. The valence-band top is the perfect cell's highest level, moved by r²SCAN's step from its k-point to the true top, and the gap of 1.8 eV is HSE06's by our DFT code.", "As the Fermi level rises through the gap, the defect's charge goes from +1 to 0. (+1/0) is shallow: no deeper state of its electron was found, and a hydrogen-like model with a calculated band mass of 0.27 free-electron masses binds it by roughly 0.016 eV. No negative state was found to be stable in the gap.", "Counting from the valence-band top, the study from r²SCAN's energies, in the same gap, has (+1/0) shallow, about 0.016 eV from the conduction-band bottom by a hydrogen-like model.", "At a charge of +1, it has 4 Na at 2.66 Å and 4 P at 2.77 Å.", "In HSE06 some of the charge is in a band at a charge of 0, so that state is left out.", "These further numbers aren't settled. A state at a charge of 0 isn't counted, since some of the charge is in a band. If it is counted, then by HSE06's own states, at +1 and 0, (+1/0) lies 0.10 eV inside the conduction band. The energy of so spread an electron depends on the cell. At its one k-point, the perfect crystal's lowest empty level lies 0.48 eV above the conduction-band bottom, and the electron gains up to 0.15 eV by exchange with itself.", "The remaining notes are on the crystal's structure and ground state.", "The crystal lies 21 meV per atom above another structure of this formula, one built by analogy with a form of KZnP, in space group P6_3/mmc."], "on_the_method": {"known_error": "This sort of defect wasn't checked systematically, but donors' levels deeper than 0.1 eV were 0.3 eV from measured ones on average, and anion vacancies' 0.5 eV."}}, "run_times": {"this_property": ["Our DFT code, r²SCAN single point (6 atoms, 96 k-points): 4 s on 4 vCPUs (AMD EPYC).", "Our DFT code, HSE06 single point with band energies (6 atoms, 128 k-points, bands at 3 k-points): 28 s on 16 vCPUs (AMD EPYC).", "Our DFT code, r²SCAN single point with band energies (6 atoms, 245 k-points, bands at 4 k-points): 4 s on 4 vCPUs (AMD EPYC).", "Our DFT code, r²SCAN DFPT Γ-point phonons, permittivity and Born charges with their ground state (6 atoms, 192 k-points, 1,352-point k-mesh for the density and further k-points of its own for the field's response): 36 s on 16 vCPUs (Intel Xeon).", "pydefect, finite-size charge corrections, 7 runs: 2 to 3 s each on 4 vCPUs, summing to 18 s.", "Its runs, timed or not, include those on the perfect crystal, and the semilocal search for the defect's structures."]}}